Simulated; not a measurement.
{"formula": "La2MnNiSi4", "space_group": "Amm2", "property": "relaxed structure and formation energy", "method": {"name": "r²SCAN", "program": "dft", "known_error": "On magnetic metals in our tests, it missed measured formation enthalpies by 0.08 eV per atom and volumes by 2% on average. Its competing phases and elements may have used any of our builds. Put on one zero, their energies agreed within 0.13 meV per atom in nine of ten, but about one magnetic run in fifty ended in another state."}, "notes": ["A learned potential took the relaxation's first steps, and DFT finished it. No distortion of lower symmetry was looked for, except any that an order of spins or orbitals brings, so the crystal may be unstable against one.", "The hull is built from a list of measured and predicted phases of these elements, in the same method. Most of those were relaxed by a learned potential and then loosely by DFT, which in a few left the potential's cell as it was.", "In our tests the cohesive energies of 22 transition metals missed by 0.4 eV per atom on average, and a compound carries its elements' errors in proportion.", "The states at the Fermi level are averaged over about 0.1 eV.", "A label such as La1 counts that element's sites, in the structure's order.", "Our list of phases has no other structure of this formula, so none was compared.", "r²SCAN can give a metal moments that are too large, or that the real one lacks, and can choose the wrong order."], "values": {"formation_energy_eV_per_atom": -0.703, "energy_above_hull_meV_per_atom": 42, "cohesive_energy_eV_per_atom": 5.0, "band_gap_eV": 0.0, "states_at_fermi_level_per_eV_per_atom": 0.42, "unenhanced_sommerfeld_coefficient_mJ_per_K2_per_mol_of_atoms": 0.99, "density_g_per_cm3": 5.56, "volume_Å3_per_atom": 18.8, "magnetic_order": "antiferromagnetic", "kind_of_order_is_decided_in_this_method": true, "net_moment_μB_per_formula_unit": 0.0, "dimensions_of_bonding": 3, "is_polar": true, "nearest_neighbours_Å": {"Ni–Si": 2.4, "Si–Si": 2.4, "Mn–Si": 2.41, "La–Si": 3.18}, "neighbours": {"La1 and La2": "10 Si at 3.18 to 3.24 Å, 2 Ni at 3.24 to 3.30 Å and 2 Mn at 3.24 to 3.30 Å [1 more Si at 3.72 to 3.74 Å]", "Mn": "4 Si (2 at 2.41 and 2 at 2.43 Å), 4 Ni at 2.96 Å and 4 La (2 at 3.24 and 2 at 3.30 Å)", "Ni": "4 Si (2 at 2.40 and 2 at 2.44 Å), 4 Mn at 2.96 Å and 4 La (2 at 3.24 and 2 at 3.30 Å)", "Si1 and Si4": "3 Si at 2.40 to 2.48 Å and 6 La at 3.18 to 3.21 Å", "Si2 and Si3": "2 Ni at 2.40 to 2.44 Å, 2 Mn at 2.41 to 2.43 Å, 1 Si at 2.44 to 2.48 Å and 4 La at 3.23 to 3.24 Å [1 more La at 3.72 to 3.74 Å]"}, "lowest_mixture_of_other_formulas": [{"formula": "LaMnSi2", "space_group": "Cmcm", "share_of_atoms": 0.5, "formation_energy_eV_per_atom": -0.658, "structure_is_from": "the Materials Project"}, {"formula": "LaNiSi2", "space_group": "Cmcm", "share_of_atoms": 0.5, "formation_energy_eV_per_atom": -0.832, "structure_is_from": "the Materials Project"}], "energy_above_that_mixture_meV_per_atom": 42}, "structure": {"cell": {"a": 4.127, "b": 4.245, "c": 17.173}, "sites": [["La", "2a", 0, 0, 0], ["La", "2b", 0.5, 0, 0.2074], ["Mn", "2a", 0, 0, 0.3528], ["Ni", "2b", 0.5, 0, 0.8546], ["Si", "2a", 0, 0, 0.6391], ["Si", "2a", 0, 0, 0.7834], ["Si", "2b", 0.5, 0, 0.4252], ["Si", "2b", 0.5, 0, 0.5672]], "relaxed_in": "r²SCAN", "before_relaxation": {"source": "a calculated one from the Open Quantum Materials Database", "space_group": "Amm2", "cell": {"a": 4.033, "b": 4.162, "c": 17.226}, "sites": [["La", "2a", 0, 0, 0], ["La", "2b", 0.5, 0, 0.2115], ["Mn", "2a", 0, 0, 0.3553], ["Ni", "2b", 0.5, 0, 0.8559], ["Si", "2a", 0, 0, 0.6427], ["Si", "2a", 0, 0, 0.7911], ["Si", "2b", 0.5, 0, 0.4203], ["Si", "2b", 0.5, 0, 0.5673]]}}, "notes_on_the_results": {"notes": ["The formation energy is relative to double hcp La, antiferromagnetic δ-Mn (lower in r²SCAN than its usual form), ferromagnetic fcc Ni and diamond Si."]}, "run_times": {"relaxation_and_ground_state": ["The learned potential PET-OMat, first guess at the structure, which DFT may not use (8 atoms): 11 s on 4 vCPUs (AMD EPYC).", "r²SCAN single point, 5 runs (8 atoms, spin-polarised): from 13 s (64 k-points) to 30 s (384 k-points, light settings) on 4 vCPUs, summing to 2.0 min.", "r²SCAN single point, 8 runs (spin-polarised): from 12 s (16 atoms, 160 k-points, light settings) to 29 s (16 atoms, 288 k-points) on 16 vCPUs, summing to 2.8 min.", "r²SCAN relaxation, 3 runs (spin-polarised): from 19 s (8 atoms, 270 k-points, 6 steps) to 25 s (8 atoms, 576 k-points, 4 steps) on 16 vCPUs (AMD EPYC), summing to 64 s.", "r²SCAN single point with band energies (16 atoms, 288 k-points, bands at 170 k-points, spin-polarised): 70 s on 16 vCPUs (Intel Xeon).", "Together these used 89 vCPU-minutes."]}}